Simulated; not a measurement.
{"material": "amorphous Ca₂Sc₂O₅ on 4H-SiC", "family": "amorphous insulators on GaN and silicon carbide", "design": {"channel": "4H-SiC", "host": "Ca", "guest": "Sc", "share": 0.5, "nitrogen": 0}, "what": "one periodic stack of amorphous Ca₂Sc₂O₅ and 4H-SiC(0001), with two interfaces", "formula": "Ca22Sc22C120H24O67Si120", "method": "Quenched from the melt with the learned potential PET-MAD, and partly relaxed in r²SCAN with the channel's inner planes held. The barriers use this stack's line-up, HSE06 edges for the channel, and dielectric-dependent PBE0 edges for the vibrating glass. The channel is two mirrored halves, whose backs are capped with hydrogen and face each other across a gap.", "check_against_measurements": {"summary": "Barriers for holes were compared with 18 photoemission values from three groups, mostly of simple oxides on GaN. A change of insulator within one group's values was 0.63 eV off, against 1.03 eV for predicting no change, but among the metal oxides alone it was hardly better than predicting no change. Barriers for electrons failed the same check (1.6 eV off, no better than no change), and oxynitrides, the interface's own dipole and the other properties are unchecked.", "properties": {"barrier for holes": {"bar": "missed, with an error in a change of 0.63 eV, where 0.5 was allowed and predicting no change gives 1.03", "least_change_taken_as_resolved": "0.65 eV"}}, "failed": {"barrier for electrons": "an error in a change of 1.63 eV, against a bar of 0.50 and 1.60 for predicting no change"}}, "known_limit": "Against 12 measured cases on GaN and SiC, ten of this method's conduction edges were within about 0.8 eV, as often high as low. MgO's was about 3 eV too low, and that of an oxide of Al and Ti 1.5 eV too high. So a change in the barrier for electrons between insulators was no better than predicting none.", "caveats": ["By our own rule, a cell is partly crystallised if its cations' strongest Bragg peak is over half a perfect crystal's. Glassy ones have 0.15 to 0.4 of it, and some lie between.", "The hybrid's gaps of these glasses can miss those of real films by about 2 eV either way. Silica's is 9.9 eV against a measured 8.9 (Afanas'ev and Stesmans, 2000), and MgO's barriers on GaN are 2.3 eV for holes and 0.1 for electrons, against a measured 1.2 and 2.8 (Supardan and colleagues, 2019)."], "quench_ps": 13.8, "partly_crystallised": false, "strongest_bragg_peak_of_the_cations": 0.279, "barriers_ev": {"electrons": 1.358, "holes": 1.155}, "r2scan_gap_at_one_k_point_ev": 0.57, "largest_force_left_ev_angstrom": 0.12, "structure_from_learned_potential": {"lattice_angstrom": [[9.228, 5.328, 0.0], [-9.228, 5.328, 0.0], [0.0, 0.0, 50.838]], "sites_fractional": [["Si", 0.0008, 0.505, 0.5411], ["Si", 0.1724, 0.8367, 0.5375], ["Si", 0.0031, 0.0018, 0.5323], ["Si", 0.1692, 0.3355, 0.5416], ["Si", 0.3326, 0.6641, 0.5398], ["Si", 0.3365, 0.1684, 0.5403], ["Si", 0.5033, 0.4996, 0.5417], ["Si", 0.6618, 0.831, 0.5419], ["Si", 0.4993, 0.9982, 0.5391], ["Si", 0.6646, 0.3291, 0.5392], ["Si", 0.8376, 0.674, 0.5406], ["Si", 0.8332, 0.1689, 0.5398], ["C", 0.1668, 0.6661, 0.5266], ["C", 0.3369, 0.0038, 0.5262], ["C", 0.1696, 0.1701, 0.5271], ["C", 0.3351, 0.4983, 0.5278], ["C", 0.4999, 0.8322, 0.5271], ["C", 0.5007, 0.3336, 0.527], ["C", 0.6683, 0.6692, 0.5282], ["C", 0.8322, 0.9992, 0.5281], ["C", 0.6671, 0.1646, 0.5264], ["C", 0.8331, 0.5023, 0.5281], ["C", 0.0027, 0.8346, 0.5257], ["C", 0.0016, 0.336, 0.5284], ["Si", 0.1667, 0.6659, 0.4897], ["Si", 0.3348, 0.0012, 0.4895], ["Si", 0.1682, 0.1683, 0.4892], ["Si", 0.3337, 0.4997, 0.4904], ["Si", 0.4998, 0.8326, 0.49], ["Si", 0.5002, 0.3336, 0.49], ["Si", 0.666, 0.6665, 0.4905], ["Si", 0.832, 0.9994, 0.4894], ["Si", 0.6666, 0.1665, 0.4896], ["Si", 0.833, 0.5004, 0.4903], ["Si", 0.0, 0.8326, 0.4886], ["Si", 0.0006, 0.3347, 0.4904], ["C", 0.1667, 0.5, 0.4772], ["C", 0.3333, 0.8333, 0.4772], ["C", 0.1667, 1.0, 0.4772], ["C", 0.3333, 0.3333, 0.4772], ["C", 0.5, 0.6667, 0.4772], ["C", 0.5, 0.1667, 0.4772], ["C", 0.6667, 0.5, 0.4772], ["C", 0.8333, 0.8333, 0.4772], ["C", 0.6667, 1.0, 0.4772], ["C", 0.8333, 0.3333, 0.4772], ["C", 0.0, 0.6667, 0.4772], ["C", 0.0, 0.1667, 0.4772], ["Si", 0.1667, 0.5, 0.44], ["Si", 0.3333, 0.8333, 0.44], ["Si", 0.1667, 1.0, 0.44], ["Si", 0.3333, 0.3333, 0.44], ["Si", 0.5, 0.6667, 0.44], ["Si", 0.5, 0.1667, 0.44], ["Si", 0.6667, 0.5, 0.44], ["Si", 0.8333, 0.8333, 0.44], ["Si", 0.6667, 1.0, 0.44], ["Si", 0.8333, 0.3333, 0.44], ["Si", 0.0, 0.6667, 0.44], ["Si", 0.0, 0.1667, 0.44], ["C", 0.1667, 0.6667, 0.4276], ["C", 0.3333, 0.0, 0.4276], ["C", 0.1667, 0.1667, 0.4276], ["C", 0.3333, 0.5, 0.4276], ["C", 0.5, 0.8333, 0.4276], ["C", 0.5, 0.3333, 0.4276], ["C", 0.6667, 0.6667, 0.4276], ["C", 0.8333, 0.0, 0.4276], ["C", 0.6667, 0.1667, 0.4276], ["C", 0.8333, 0.5, 0.4276], ["C", 0.0, 0.8333, 0.4276], ["C", 0.0, 0.3333, 0.4276], ["Si", 0.1667, 0.6667, 0.3905], ["Si", 0.3333, 0.0, 0.3905], ["Si", 0.1667, 0.1667, 0.3905], ["Si", 0.3333, 0.5, 0.3905], ["Si", 0.5, 0.8333, 0.3905], ["Si", 0.5, 0.3333, 0.3905], ["Si", 0.6667, 0.6667, 0.3905], ["Si", 0.8333, 0.0, 0.3905], ["Si", 0.6667, 0.1667, 0.3905], ["Si", 0.8333, 0.5, 0.3905], ["Si", 0.0, 0.8333, 0.3905], ["Si", 0.0, 0.3333, 0.3905], ["C", 1.0, 0.5, 0.3782], ["C", 0.1667, 0.8333, 0.3782], ["C", 0.0, 0.0, 0.3782], ["C", 0.1667, 0.3333, 0.3782], ["C", 0.3333, 0.6667, 0.3782], ["C", 0.3333, 0.1667, 0.3782], ["C", 0.5, 0.5, 0.3782], ["C", 0.6667, 0.8333, 0.3782], ["C", 0.5, 1.0, 0.3782], ["C", 0.6667, 0.3333, 0.3782], ["C", 0.8333, 0.6667, 0.3782], ["C", 0.8333, 0.1667, 0.3782], ["Si", 1.0, 0.5, 0.3409], ["Si", 0.1667, 0.8333, 0.3409], ["Si", 0.0, 0.0, 0.3409], ["Si", 0.1667, 0.3333, 0.3409], ["Si", 0.3333, 0.6667, 0.3409], ["Si", 0.3333, 0.1667, 0.3409], ["Si", 0.5, 0.5, 0.3409], ["Si", 0.6667, 0.8333, 0.3409], ["Si", 0.5, 1.0, 0.3409], ["Si", 0.6667, 0.3333, 0.3409], ["Si", 0.8333, 0.6667, 0.3409], ["Si", 0.8333, 0.1667, 0.3409], ["C", 0.1667, 0.6667, 0.3285], ["C", 0.3333, 0.0, 0.3285], ["C", 0.1667, 0.1667, 0.3285], ["C", 0.3333, 0.5, 0.3285], ["C", 0.5, 0.8333, 0.3285], ["C", 0.5, 0.3333, 0.3285], ["C", 0.6667, 0.6667, 0.3285], ["C", 0.8333, 0.0, 0.3285], ["C", 0.6667, 0.1667, 0.3285], ["C", 0.8333, 0.5, 0.3285], ["C", 0.0, 0.8333, 0.3285], ["C", 0.0, 0.3333, 0.3285], ["H", 0.1667, 0.6667, 0.3075], ["H", 0.3333, 0.0, 0.3075], ["H", 0.1667, 0.1667, 0.3075], ["H", 0.3333, 0.5, 0.3075], ["H", 0.5, 0.8333, 0.3075], ["H", 0.5, 0.3333, 0.3075], ["H", 0.6667, 0.6667, 0.3075], ["H", 0.8333, 0.0, 0.3075], ["H", 0.6667, 0.1667, 0.3075], ["H", 0.8333, 0.5, 0.3075], ["H", 0.0, 0.8333, 0.3075], ["H", 0.0, 0.3333, 0.3075], ["Si", 0.0064, 0.5043, 0.9995], ["Si", 0.1653, 0.8356, 0.9996], ["Si", 0.0038, 0.0006, 0.9981], ["Si", 0.1669, 0.3342, 0.0005], ["Si", 0.3371, 0.6692, 0.0004], ["Si", 0.3364, 0.1683, 0.9998], ["Si", 0.5004, 0.4977, 0.001], ["Si", 0.6683, 0.8344, 0.0032], ["Si", 0.5006, 0.9996, 0.9997], ["Si", 0.6699, 0.3365, 0.9994], ["Si", 0.8314, 0.6687, 0.9984], ["Si", 0.8327, 0.1686, 0.9984], ["C", 0.1709, 0.671, 0.0123], ["C", 0.334, 0.0007, 0.0121], ["C", 0.1685, 0.1675, 0.012], ["C", 0.3338, 0.5011, 0.0127], ["C", 0.5012, 0.8351, 0.013], ["C", 0.5022, 0.333, 0.0129], ["C", 0.6659, 0.6661, 0.013], ["C", 0.8372, 0.003, 0.0114], ["C", 0.6669, 0.167, 0.0119], ["C", 0.837, 0.5034, 0.0115], ["C", 0.9992, 0.8341, 0.0118], ["C", 1.0, 0.3336, 0.0121], ["Si", 0.1671, 0.6674, 0.0494], ["Si", 0.3334, 0.0003, 0.0493], ["Si", 0.1668, 0.1664, 0.0492], ["Si", 0.333, 0.5, 0.0497], ["Si", 0.5001, 0.8337, 0.05], ["Si", 0.5003, 0.3329, 0.0496], ["Si", 0.6668, 0.6665, 0.0499], ["Si", 0.8344, 0.0008, 0.0492], ["Si", 0.6668, 0.167, 0.0491], ["Si", 0.8342, 0.5008, 0.0489], ["Si", 0.9999, 0.8334, 0.049], ["Si", 0.9995, 0.3332, 0.0492], ["C", 0.1667, 0.5, 0.0618], ["C", 0.3333, 0.8333, 0.0618], ["C", 0.1667, 1.0, 0.0618], ["C", 0.3333, 0.3333, 0.0618], ["C", 0.5, 0.6667, 0.0618], ["C", 0.5, 0.1667, 0.0618], ["C", 0.6667, 0.5, 0.0618], ["C", 0.8333, 0.8333, 0.0618], ["C", 0.6667, 1.0, 0.0618], ["C", 0.8333, 0.3333, 0.0618], ["C", 0.0, 0.6667, 0.0618], ["C", 0.0, 0.1667, 0.0618], ["Si", 0.1667, 0.5, 0.0991], ["Si", 0.3333, 0.8333, 0.0991], ["Si", 0.1667, 1.0, 0.0991], ["Si", 0.3333, 0.3333, 0.0991], ["Si", 0.5, 0.6667, 0.0991], ["Si", 0.5, 0.1667, 0.0991], ["Si", 0.6667, 0.5, 0.0991], ["Si", 0.8333, 0.8333, 0.0991], ["Si", 0.6667, 1.0, 0.0991], ["Si", 0.8333, 0.3333, 0.0991], ["Si", 0.0, 0.6667, 0.0991], ["Si", 0.0, 0.1667, 0.0991], ["C", 0.1667, 0.6667, 0.1115], ["C", 0.3333, 0.0, 0.1115], ["C", 0.1667, 0.1667, 0.1115], ["C", 0.3333, 0.5, 0.1115], ["C", 0.5, 0.8333, 0.1115], ["C", 0.5, 0.3333, 0.1115], ["C", 0.6667, 0.6667, 0.1115], ["C", 0.8333, 0.0, 0.1115], ["C", 0.6667, 0.1667, 0.1115], ["C", 0.8333, 0.5, 0.1115], ["C", 0.0, 0.8333, 0.1115], ["C", 0.0, 0.3333, 0.1115], ["Si", 0.1667, 0.6667, 0.1486], ["Si", 0.3333, 0.0, 0.1486], ["Si", 0.1667, 0.1667, 0.1486], ["Si", 0.3333, 0.5, 0.1486], ["Si", 0.5, 0.8333, 0.1486], ["Si", 0.5, 0.3333, 0.1486], ["Si", 0.6667, 0.6667, 0.1486], ["Si", 0.8333, 0.0, 0.1486], ["Si", 0.6667, 0.1667, 0.1486], ["Si", 0.8333, 0.5, 0.1486], ["Si", 0.0, 0.8333, 0.1486], ["Si", 0.0, 0.3333, 0.1486], ["C", 1.0, 0.5, 0.1609], ["C", 0.1667, 0.8333, 0.1609], ["C", 0.0, 0.0, 0.1609], ["C", 0.1667, 0.3333, 0.1609], ["C", 0.3333, 0.6667, 0.1609], ["C", 0.3333, 0.1667, 0.1609], ["C", 0.5, 0.5, 0.1609], ["C", 0.6667, 0.8333, 0.1609], ["C", 0.5, 1.0, 0.1609], ["C", 0.6667, 0.3333, 0.1609], ["C", 0.8333, 0.6667, 0.1609], ["C", 0.8333, 0.1667, 0.1609], ["Si", 1.0, 0.5, 0.1981], ["Si", 0.1667, 0.8333, 0.1981], ["Si", 0.0, 0.0, 0.1981], ["Si", 0.1667, 0.3333, 0.1981], ["Si", 0.3333, 0.6667, 0.1981], ["Si", 0.3333, 0.1667, 0.1981], ["Si", 0.5, 0.5, 0.1981], ["Si", 0.6667, 0.8333, 0.1981], ["Si", 0.5, 1.0, 0.1981], ["Si", 0.6667, 0.3333, 0.1981], ["Si", 0.8333, 0.6667, 0.1981], ["Si", 0.8333, 0.1667, 0.1981], ["C", 0.1667, 0.6667, 0.2105], ["C", 0.3333, 0.0, 0.2105], ["C", 0.1667, 0.1667, 0.2105], ["C", 0.3333, 0.5, 0.2105], ["C", 0.5, 0.8333, 0.2105], ["C", 0.5, 0.3333, 0.2105], ["C", 0.6667, 0.6667, 0.2105], ["C", 0.8333, 0.0, 0.2105], ["C", 0.6667, 0.1667, 0.2105], ["C", 0.8333, 0.5, 0.2105], ["C", 0.0, 0.8333, 0.2105], ["C", 0.0, 0.3333, 0.2105], ["H", 0.1667, 0.6667, 0.2316], ["H", 0.3333, 0.0, 0.2316], ["H", 0.1667, 0.1667, 0.2316], ["H", 0.3333, 0.5, 0.2316], ["H", 0.5, 0.8333, 0.2316], ["H", 0.5, 0.3333, 0.2316], ["H", 0.6667, 0.6667, 0.2316], ["H", 0.8333, 0.0, 0.2316], ["H", 0.6667, 0.1667, 0.2316], ["H", 0.8333, 0.5, 0.2316], ["H", 0.0, 0.8333, 0.2316], ["H", 0.0, 0.3333, 0.2316], ["Ca", 0.3775, 0.9076, 0.6539], ["O", 0.8615, 0.7017, 0.5723], ["O", 0.4641, 0.2362, 0.6865], ["O", 0.3298, 0.1696, 0.572], ["O", 0.005, 0.8761, 0.9093], ["Ca", 0.7041, 0.9611, 0.6459], ["Ca", 0.0531, 0.6656, 0.7612], ["O", 0.0295, 0.5105, 0.9679], ["O", 0.5546, 0.4426, 0.6308], ["O", 0.8624, 0.4879, 0.9058], ["O", 0.8118, 0.6724, 0.9674], ["O", 0.9499, 0.7926, 0.7223], ["Sc", 0.8508, 0.8861, 0.885], ["O", 0.9073, 0.1169, 0.624], ["O", 0.554, 0.9938, 0.6202], ["Sc", 0.1516, 0.9936, 0.9352], ["Sc", 0.6107, 0.6315, 0.6459], ["O", 0.2153, 0.2091, 0.7095], ["O", 0.2866, 0.6937, 0.6813], ["O", 0.7467, 0.4148, 0.6765], ["O", 0.3301, 0.9896, 0.9234], ["O", 0.4957, 0.7119, 0.6318], ["Sc", 0.194, 0.5132, 0.942], ["Sc", 0.572, 0.2889, 0.6508], ["O", 0.9068, 0.0843, 0.8929], ["Ca", 0.3464, 0.3329, 0.6018], ["O", 0.2345, 0.3178, 0.6511], ["Sc", 0.7956, 0.3645, 0.7122], ["O", 0.4904, 0.9836, 0.9676], ["O", 0.9034, 0.0352, 0.7315], ["O", 0.6719, 0.1698, 0.727], ["Ca", 0.9577, 0.129, 0.9358], ["Sc", 0.6599, 0.7036, 0.8146], ["Ca", 0.7125, 0.5003, 0.5958], ["O", 0.5763, 0.9477, 0.6826], ["Ca", 0.3964, 0.724, 0.7601], ["O", 0.006, 0.5178, 0.7219], ["Sc", 0.8994, 0.4819, 0.649], ["O", 0.2615, 0.8184, 0.7346], ["O", 0.7336, 0.3108, 0.6246], ["Ca", 0.5682, 0.6883, 0.9458], ["O", 0.4966, 0.9945, 0.5716], ["Ca", 0.5314, 0.6353, 0.8738], ["O", 0.3657, 0.508, 0.9241], ["O", 0.0227, 0.0201, 0.6705], ["Ca", 0.4617, 0.4063, 0.7136], ["O", 0.6937, 0.7378, 0.9095], ["O", 0.9719, 0.6757, 0.6742], ["Ca", 0.263, 0.569, 0.6445], ["Ca", 0.3158, 0.0047, 0.5994], ["Ca", 0.1184, 0.2773, 0.8844], ["O", 0.6582, 0.3086, 0.5711], ["Ca", 0.4333, 0.0371, 0.7135], ["O", 0.035, 0.4131, 0.6408], ["Sc", 0.0396, 0.0068, 0.7108], ["O", 0.0406, 0.3706, 0.9179], ["O", 0.4954, 0.4886, 0.9693], ["O", 0.6713, 0.3358, 0.9676], ["O", 0.1369, 0.4747, 0.8634], ["Ca", 0.1247, 0.3769, 0.7166], ["O", 0.8313, 0.1712, 0.9666], ["Ca", 0.889, 0.9218, 0.596], ["Sc", 0.4786, 0.7241, 0.7005], ["Ca", 0.8545, 0.3647, 0.9415], ["O", 0.1651, 0.8431, 0.9673], ["Sc", 0.018, 0.2185, 0.656], ["O", 0.1948, 0.6178, 0.7858], ["Sc", 0.3095, 0.8309, 0.9445], ["O", 0.8108, 0.7128, 0.7913], ["O", 0.1747, 0.8448, 0.5688], ["O", 0.1696, 0.3263, 0.5736], ["Sc", 0.0532, 0.5306, 0.8924], ["O", 0.2315, 0.9433, 0.6845], ["O", 0.083, 0.9055, 0.6146], ["O", 0.3486, 0.6787, 0.9679], ["O", 0.8256, 0.1637, 0.572], ["O", 0.2572, 0.7565, 0.618], ["Sc", 0.7416, 0.0459, 0.7123], ["O", 0.1742, 0.3413, 0.9679], ["Sc", 0.0687, 0.7053, 0.5971], ["O", 0.6124, 0.6374, 0.686], ["Sc", 0.3289, 0.3373, 0.9456], ["O", 0.3415, 0.1732, 0.9674], ["Ca", 0.2587, 0.554, 0.8221], ["O", 0.9093, 0.2273, 0.6897], ["O", 0.3617, 0.5491, 0.7235], ["Sc", 0.8008, 0.634, 0.6998], ["Sc", 0.1443, 0.7327, 0.7019], ["O", 0.3341, 0.6638, 0.5715], ["O", 0.3778, 0.1301, 0.6379], ["O", 0.1953, 0.1873, 0.921], ["O", 0.0139, 0.0063, 0.9662], ["Ca", 0.8496, 0.6644, 0.9254], ["Ca", 0.764, 0.8187, 0.7576], ["O", 0.2015, 0.6689, 0.9191], ["Sc", 0.2653, 0.1496, 0.67], ["O", 0.5964, 0.8448, 0.7296], ["Ca", 0.0008, 0.3307, 0.598], ["O", 0.462, 0.5603, 0.8346], ["O", 0.0019, 0.5164, 0.5735], ["O", 0.6591, 0.8398, 0.5742], ["O", 0.5135, 0.4937, 0.5734], ["O", 0.5803, 0.7726, 0.7877], ["O", 0.7042, 0.482, 0.7256], ["Ca", 0.5139, 0.1628, 0.9425], ["O", 0.7363, 0.7913, 0.8534], ["Sc", 0.6669, 0.1579, 0.595], ["Sc", 0.4671, 0.8044, 0.597], ["Sc", 0.9878, 0.8328, 0.648], ["O", 0.7941, 0.8043, 0.6369], ["O", 0.9089, 0.6221, 0.6236]]}, "structure_after_r2scan": {"lattice_angstrom": [[9.228, 5.328, 0.0], [-9.228, 5.328, 0.0], [0.0, 0.0, 50.838]], "sites_fractional": [["Si", 0.999, 0.5024, 0.5408], ["Si", 0.1705, 0.8346, 0.5378], ["Si", 0.0013, 0.0001, 0.5314], ["Si", 0.1667, 0.3331, 0.541], ["Si", 0.3304, 0.6622, 0.5394], ["Si", 0.3346, 0.1649, 0.5397], ["Si", 0.5015, 0.4976, 0.5407], ["Si", 0.6591, 0.8285, 0.542], ["Si", 0.4962, 0.9957, 0.539], ["Si", 0.6626, 0.3274, 0.539], ["Si", 0.8344, 0.6707, 0.5402], ["Si", 0.8305, 0.1672, 0.5398], ["C", 0.165, 0.6647, 0.5265], ["C", 0.3344, 0.0008, 0.526], ["C", 0.1679, 0.1679, 0.5268], ["C", 0.3331, 0.4966, 0.5275], ["C", 0.4981, 0.8307, 0.527], ["C", 0.4989, 0.3314, 0.5267], ["C", 0.6664, 0.6677, 0.5279], ["C", 0.8307, 0.9978, 0.5284], ["C", 0.6647, 0.1626, 0.5264], ["C", 0.8313, 0.5002, 0.5279], ["C", 0.0009, 0.833, 0.5258], ["C", 0.9994, 0.3336, 0.5282], ["Si", 0.1665, 0.6658, 0.4898], ["Si", 0.3345, 0.0005, 0.4895], ["Si", 0.168, 0.1679, 0.489], ["Si", 0.3332, 0.4993, 0.4903], ["Si", 0.4995, 0.8321, 0.49], ["Si", 0.5, 0.333, 0.49], ["Si", 0.6657, 0.6663, 0.4905], ["Si", 0.8317, 0.9991, 0.4893], ["Si", 0.6662, 0.1662, 0.4897], ["Si", 0.8324, 0.4999, 0.4904], ["Si", 0.9999, 0.8324, 0.4886], ["Si", 0.0001, 0.3344, 0.4904], ["C", 0.1667, 0.5, 0.4772], ["C", 0.3333, 0.8333, 0.4772], ["C", 0.1667, 1.0, 0.4772], ["C", 0.3333, 0.3333, 0.4772], ["C", 0.5, 0.6667, 0.4772], ["C", 0.5, 0.1667, 0.4772], ["C", 0.6667, 0.5, 0.4772], ["C", 0.8333, 0.8333, 0.4772], ["C", 0.6667, 1.0, 0.4772], ["C", 0.8333, 0.3333, 0.4772], ["C", 0.0, 0.6667, 0.4772], ["C", 0.0, 0.1667, 0.4772], ["Si", 0.1667, 0.5, 0.44], ["Si", 0.3333, 0.8333, 0.44], ["Si", 0.1667, 1.0, 0.44], ["Si", 0.3333, 0.3333, 0.44], ["Si", 0.5, 0.6667, 0.44], ["Si", 0.5, 0.1667, 0.44], ["Si", 0.6667, 0.5, 0.44], ["Si", 0.8333, 0.8333, 0.44], ["Si", 0.6667, 1.0, 0.44], ["Si", 0.8333, 0.3333, 0.44], ["Si", 0.0, 0.6667, 0.44], ["Si", 0.0, 0.1667, 0.44], ["C", 0.1667, 0.6667, 0.4276], ["C", 0.3333, 0.0, 0.4276], ["C", 0.1667, 0.1667, 0.4276], ["C", 0.3333, 0.5, 0.4276], ["C", 0.5, 0.8333, 0.4276], ["C", 0.5, 0.3333, 0.4276], ["C", 0.6667, 0.6667, 0.4276], ["C", 0.8333, 0.0, 0.4276], ["C", 0.6667, 0.1667, 0.4276], ["C", 0.8333, 0.5, 0.4276], ["C", 0.0, 0.8333, 0.4276], ["C", 0.0, 0.3333, 0.4276], ["Si", 0.1667, 0.6667, 0.3905], ["Si", 0.3333, 0.0, 0.3905], ["Si", 0.1667, 0.1667, 0.3905], ["Si", 0.3333, 0.5, 0.3905], ["Si", 0.5, 0.8333, 0.3905], ["Si", 0.5, 0.3333, 0.3905], ["Si", 0.6667, 0.6667, 0.3905], ["Si", 0.8333, 0.0, 0.3905], ["Si", 0.6667, 0.1667, 0.3905], ["Si", 0.8333, 0.5, 0.3905], ["Si", 0.0, 0.8333, 0.3905], ["Si", 0.0, 0.3333, 0.3905], ["C", 1.0, 0.5, 0.3782], ["C", 0.1667, 0.8333, 0.3782], ["C", 0.0, 0.0, 0.3782], ["C", 0.1667, 0.3333, 0.3782], ["C", 0.3333, 0.6667, 0.3782], ["C", 0.3333, 0.1667, 0.3782], ["C", 0.5, 0.5, 0.3782], ["C", 0.6667, 0.8333, 0.3782], ["C", 0.5, 1.0, 0.3782], ["C", 0.6667, 0.3333, 0.3782], ["C", 0.8333, 0.6667, 0.3782], ["C", 0.8333, 0.1667, 0.3782], ["Si", 1.0, 0.5, 0.3409], ["Si", 0.1667, 0.8333, 0.3409], ["Si", 0.0, 0.0, 0.3409], ["Si", 0.1667, 0.3333, 0.3409], ["Si", 0.3333, 0.6667, 0.3409], ["Si", 0.3333, 0.1667, 0.3409], ["Si", 0.5, 0.5, 0.3409], ["Si", 0.6667, 0.8333, 0.3409], ["Si", 0.5, 1.0, 0.3409], ["Si", 0.6667, 0.3333, 0.3409], ["Si", 0.8333, 0.6667, 0.3409], ["Si", 0.8333, 0.1667, 0.3409], ["C", 0.1667, 0.6667, 0.3285], ["C", 0.3333, 0.0, 0.3285], ["C", 0.1667, 0.1667, 0.3285], ["C", 0.3333, 0.5, 0.3285], ["C", 0.5, 0.8333, 0.3285], ["C", 0.5, 0.3333, 0.3285], ["C", 0.6667, 0.6667, 0.3285], ["C", 0.8333, 0.0, 0.3285], ["C", 0.6667, 0.1667, 0.3285], ["C", 0.8333, 0.5, 0.3285], ["C", 0.0, 0.8333, 0.3285], ["C", 0.0, 0.3333, 0.3285], ["H", 0.1667, 0.6667, 0.3075], ["H", 0.3333, 0.0, 0.3075], ["H", 0.1667, 0.1667, 0.3075], ["H", 0.3333, 0.5, 0.3075], ["H", 0.5, 0.8333, 0.3075], ["H", 0.5, 0.3333, 0.3075], ["H", 0.6667, 0.6667, 0.3075], ["H", 0.8333, 0.0, 0.3075], ["H", 0.6667, 0.1667, 0.3075], ["H", 0.8333, 0.5, 0.3075], ["H", 0.0, 0.8333, 0.3075], ["H", 0.0, 0.3333, 0.3075], ["Si", 0.0054, 0.5037, 0.9991], ["Si", 0.1639, 0.8347, 0.9993], ["Si", 0.0043, 0.0004, 0.9977], ["Si", 0.1656, 0.3333, 0.0], ["Si", 0.3345, 0.6669, 0.0002], ["Si", 0.3354, 0.1677, 0.9994], ["Si", 0.4967, 0.4945, 0.0009], ["Si", 0.6691, 0.8349, 0.008], ["Si", 0.5004, 0.0008, 0.9993], ["Si", 0.6684, 0.3362, 0.9989], ["Si", 0.8308, 0.6697, 0.9982], ["Si", 0.8314, 0.1693, 0.998], ["C", 0.1698, 0.6705, 0.012], ["C", 0.3333, 0.0, 0.0117], ["C", 0.1677, 0.1673, 0.0117], ["C", 0.3322, 0.5001, 0.0126], ["C", 0.5008, 0.8346, 0.0125], ["C", 0.5013, 0.3322, 0.0127], ["C", 0.6637, 0.6648, 0.0129], ["C", 0.837, 0.0032, 0.0111], ["C", 0.6661, 0.167, 0.0116], ["C", 0.836, 0.5037, 0.011], ["C", 0.9984, 0.8339, 0.0117], ["C", 0.999, 0.3331, 0.0118], ["Si", 0.1666, 0.667, 0.0492], ["Si", 0.3334, 0.0006, 0.049], ["Si", 0.1671, 0.1664, 0.049], ["Si", 0.3322, 0.4993, 0.0495], ["Si", 0.4992, 0.8335, 0.0504], ["Si", 0.4998, 0.3323, 0.0494], ["Si", 0.6661, 0.6655, 0.0504], ["Si", 0.8352, 0.0016, 0.0498], ["Si", 0.6665, 0.1673, 0.0489], ["Si", 0.8344, 0.5009, 0.0486], ["Si", 0.0002, 0.8333, 0.0489], ["Si", 0.9993, 0.3333, 0.049], ["C", 0.1667, 0.5, 0.0618], ["C", 0.3333, 0.8333, 0.0618], ["C", 0.1667, 1.0, 0.0618], ["C", 0.3333, 0.3333, 0.0618], ["C", 0.5, 0.6667, 0.0618], ["C", 0.5, 0.1667, 0.0618], ["C", 0.6667, 0.5, 0.0618], ["C", 0.8333, 0.8333, 0.0618], ["C", 0.6667, 1.0, 0.0618], ["C", 0.8333, 0.3333, 0.0618], ["C", 0.0, 0.6667, 0.0618], ["C", 0.0, 0.1667, 0.0618], ["Si", 0.1667, 0.5, 0.0991], ["Si", 0.3333, 0.8333, 0.0991], ["Si", 0.1667, 1.0, 0.0991], ["Si", 0.3333, 0.3333, 0.0991], ["Si", 0.5, 0.6667, 0.0991], ["Si", 0.5, 0.1667, 0.0991], ["Si", 0.6667, 0.5, 0.0991], ["Si", 0.8333, 0.8333, 0.0991], ["Si", 0.6667, 1.0, 0.0991], ["Si", 0.8333, 0.3333, 0.0991], ["Si", 0.0, 0.6667, 0.0991], ["Si", 0.0, 0.1667, 0.0991], ["C", 0.1667, 0.6667, 0.1115], ["C", 0.3333, 0.0, 0.1115], ["C", 0.1667, 0.1667, 0.1115], ["C", 0.3333, 0.5, 0.1115], ["C", 0.5, 0.8333, 0.1115], ["C", 0.5, 0.3333, 0.1115], ["C", 0.6667, 0.6667, 0.1115], ["C", 0.8333, 0.0, 0.1115], ["C", 0.6667, 0.1667, 0.1115], ["C", 0.8333, 0.5, 0.1115], ["C", 0.0, 0.8333, 0.1115], ["C", 0.0, 0.3333, 0.1115], ["Si", 0.1667, 0.6667, 0.1486], ["Si", 0.3333, 0.0, 0.1486], ["Si", 0.1667, 0.1667, 0.1486], ["Si", 0.3333, 0.5, 0.1486], ["Si", 0.5, 0.8333, 0.1486], ["Si", 0.5, 0.3333, 0.1486], ["Si", 0.6667, 0.6667, 0.1486], ["Si", 0.8333, 0.0, 0.1486], ["Si", 0.6667, 0.1667, 0.1486], ["Si", 0.8333, 0.5, 0.1486], ["Si", 0.0, 0.8333, 0.1486], ["Si", 0.0, 0.3333, 0.1486], ["C", 1.0, 0.5, 0.1609], ["C", 0.1667, 0.8333, 0.1609], ["C", 0.0, 0.0, 0.1609], ["C", 0.1667, 0.3333, 0.1609], ["C", 0.3333, 0.6667, 0.1609], ["C", 0.3333, 0.1667, 0.1609], ["C", 0.5, 0.5, 0.1609], ["C", 0.6667, 0.8333, 0.1609], ["C", 0.5, 1.0, 0.1609], ["C", 0.6667, 0.3333, 0.1609], ["C", 0.8333, 0.6667, 0.1609], ["C", 0.8333, 0.1667, 0.1609], ["Si", 1.0, 0.5, 0.1981], ["Si", 0.1667, 0.8333, 0.1981], ["Si", 0.0, 0.0, 0.1981], ["Si", 0.1667, 0.3333, 0.1981], ["Si", 0.3333, 0.6667, 0.1981], ["Si", 0.3333, 0.1667, 0.1981], ["Si", 0.5, 0.5, 0.1981], ["Si", 0.6667, 0.8333, 0.1981], ["Si", 0.5, 1.0, 0.1981], ["Si", 0.6667, 0.3333, 0.1981], ["Si", 0.8333, 0.6667, 0.1981], ["Si", 0.8333, 0.1667, 0.1981], ["C", 0.1667, 0.6667, 0.2105], ["C", 0.3333, 0.0, 0.2105], ["C", 0.1667, 0.1667, 0.2105], ["C", 0.3333, 0.5, 0.2105], ["C", 0.5, 0.8333, 0.2105], ["C", 0.5, 0.3333, 0.2105], ["C", 0.6667, 0.6667, 0.2105], ["C", 0.8333, 0.0, 0.2105], ["C", 0.6667, 0.1667, 0.2105], ["C", 0.8333, 0.5, 0.2105], ["C", 0.0, 0.8333, 0.2105], ["C", 0.0, 0.3333, 0.2105], ["H", 0.1667, 0.6667, 0.2316], ["H", 0.3333, 0.0, 0.2316], ["H", 0.1667, 0.1667, 0.2316], ["H", 0.3333, 0.5, 0.2316], ["H", 0.5, 0.8333, 0.2316], ["H", 0.5, 0.3333, 0.2316], ["H", 0.6667, 0.6667, 0.2316], ["H", 0.8333, 0.0, 0.2316], ["H", 0.6667, 0.1667, 0.2316], ["H", 0.8333, 0.5, 0.2316], ["H", 0.0, 0.8333, 0.2316], ["H", 0.0, 0.3333, 0.2316], ["Ca", 0.3677, 0.8748, 0.6561], ["O", 0.8572, 0.6967, 0.5719], ["O", 0.4415, 0.2169, 0.685], ["O", 0.327, 0.1616, 0.5713], ["O", 0.9942, 0.8769, 0.9092], ["Ca", 0.6926, 0.9493, 0.6448], ["Ca", 0.0139, 0.6414, 0.7592], ["O", 0.0287, 0.5101, 0.9674], ["O", 0.5416, 0.4457, 0.6301], ["O", 0.8598, 0.4925, 0.9067], ["O", 0.803, 0.6789, 0.9675], ["O", 0.9414, 0.7663, 0.7201], ["Sc", 0.8303, 0.8854, 0.8861], ["O", 0.9001, 0.1074, 0.6242], ["O", 0.5354, 0.9897, 0.6211], ["Sc", 0.1458, 0.9915, 0.9346], ["Sc", 0.5993, 0.6278, 0.6477], ["O", 0.2136, 0.1336, 0.7159], ["O", 0.2565, 0.6572, 0.6834], ["O", 0.7203, 0.4008, 0.676], ["O", 0.3254, 0.987, 0.9231], ["O", 0.4817, 0.7036, 0.632], ["Sc", 0.1922, 0.5125, 0.9417], ["Sc", 0.5452, 0.2825, 0.6497], ["O", 0.8992, 0.0871, 0.8932], ["Ca", 0.347, 0.3279, 0.599], ["O", 0.2009, 0.3182, 0.6687], ["Sc", 0.759, 0.3288, 0.7107], ["O", 0.491, 0.9825, 0.9671], ["O", 0.8575, 0.9971, 0.7321], ["O", 0.6197, 0.1353, 0.7247], ["Ca", 0.9621, 0.1352, 0.9356], ["Sc", 0.6112, 0.6889, 0.8203], ["Ca", 0.7046, 0.4978, 0.5959], ["O", 0.5654, 0.9002, 0.6816], ["Ca", 0.3479, 0.6997, 0.76], ["O", 0.9708, 0.501, 0.7184], ["Sc", 0.8777, 0.4634, 0.6488], ["O", 0.2253, 0.7994, 0.7339], ["O", 0.7093, 0.2997, 0.6245], ["Ca", 0.5624, 0.6864, 0.9474], ["O", 0.4901, 0.9899, 0.5715], ["Ca", 0.4978, 0.6248, 0.8795], ["O", 0.3675, 0.5089, 0.9238], ["O", 0.003, 0.01, 0.6727], ["Ca", 0.4333, 0.3785, 0.7149], ["O", 0.6831, 0.7399, 0.9116], ["O", 0.9438, 0.653, 0.6729], ["Ca", 0.2482, 0.5479, 0.6458], ["Ca", 0.3031, 0.9989, 0.6012], ["Ca", 0.11, 0.2795, 0.8826], ["O", 0.6553, 0.3074, 0.5709], ["Ca", 0.3708, 0.0338, 0.718], ["O", 0.0197, 0.3972, 0.6409], ["Sc", 0.0066, 0.9778, 0.7136], ["O", 0.04, 0.3733, 0.9174], ["O", 0.4916, 0.4858, 0.9693], ["O", 0.6682, 0.3342, 0.9671], ["O", 0.1266, 0.4793, 0.8634], ["Ca", 0.1183, 0.4096, 0.7079], ["O", 0.8289, 0.1688, 0.9662], ["Ca", 0.877, 0.9057, 0.5974], ["Sc", 0.4569, 0.6979, 0.7025], ["Ca", 0.8524, 0.3651, 0.9414], ["O", 0.1605, 0.8398, 0.9669], ["Sc", 0.9893, 0.2031, 0.6589], ["O", 0.1516, 0.5985, 0.7847], ["Sc", 0.3076, 0.8305, 0.9446], ["O", 0.7555, 0.7125, 0.7949], ["O", 0.1712, 0.8414, 0.5691], ["O", 0.1645, 0.3197, 0.573], ["Sc", 0.0505, 0.5357, 0.8924], ["O", 0.2038, 0.9138, 0.6783], ["O", 0.0692, 0.8897, 0.615], ["O", 0.3488, 0.6786, 0.9677], ["O", 0.8189, 0.1611, 0.5719], ["O", 0.2487, 0.7451, 0.6179], ["Sc", 0.6984, 0.0133, 0.7129], ["O", 0.1727, 0.34, 0.9673], ["Sc", 0.0609, 0.696, 0.5969], ["O", 0.5888, 0.6124, 0.6876], ["Sc", 0.3277, 0.3356, 0.9452], ["O", 0.3398, 0.172, 0.9669], ["Ca", 0.2597, 0.5726, 0.8204], ["O", 0.866, 0.208, 0.6895], ["O", 0.337, 0.5232, 0.7252], ["Sc", 0.774, 0.6011, 0.7003], ["Sc", 0.1102, 0.717, 0.7011], ["O", 0.3286, 0.6585, 0.571], ["O", 0.3426, 0.1542, 0.635], ["O", 0.1936, 0.1877, 0.9202], ["O", 0.0118, 0.0066, 0.9658], ["Ca", 0.8412, 0.6662, 0.9258], ["Ca", 0.7091, 0.8214, 0.7644], ["O", 0.2071, 0.6708, 0.9186], ["Sc", 0.2393, 0.1324, 0.6716], ["O", 0.5547, 0.8225, 0.7327], ["Ca", 0.9945, 0.3219, 0.5978], ["O", 0.4306, 0.5375, 0.8409], ["O", 0.9992, 0.5098, 0.5731], ["O", 0.6547, 0.8369, 0.5742], ["O", 0.5117, 0.4913, 0.5723], ["O", 0.4948, 0.733, 0.7951], ["O", 0.6723, 0.4479, 0.7258], ["Ca", 0.5112, 0.16, 0.9419], ["O", 0.6971, 0.7895, 0.8567], ["Sc", 0.6556, 0.1516, 0.5946], ["Sc", 0.4518, 0.7967, 0.5974], ["Sc", 0.9848, 0.8254, 0.6498], ["O", 0.7855, 0.7924, 0.6376], ["O", 0.901, 0.6046, 0.6226]]}, "definitions": "The barrier for holes is the channel's valence edge less the insulator's, and that for electrons is the insulator's conduction edge less the channel's. By our own rule, the glass's valence edge passes over one filled level for every 20 anions, which in oxides usually puts it 0.2 to 0.7 eV under the highest, and with nitrogen can put it further. Its conduction edge passes over up to as many empty levels that are spread over fewer than ten atoms.", "run_times": ["r²SCAN and HSE06 on the channel's crystal (8 atoms): 8 s on 16 vCPUs (Intel Xeon).", "melt, quench and vibrations of the glass with PET-MAD, 6 runs (108 atoms): 1,427 to 1,481 s each on 4 vCPUs (Intel Xeon).", "r²SCAN relaxation of the glass in the DFT code, 6 runs (108 atoms): 115 to 456 s each on 16 vCPUs (AMD EPYC).", "levels of the glass in the DFT code, once with HSE06 and twice with dielectric-dependent PBE0, 6 runs (108 atoms): 247 to 586 s each on 16 vCPUs (AMD EPYC, Intel Xeon).", "melt and quench of the insulator on the channel with PET-MAD, 10 runs (279 atoms): 762 to 2,380 s each on 16 vCPUs (AMD EPYC, Intel Xeon).", "r²SCAN relaxation of the stack in the DFT code, 10 runs (375 atoms): 216 to 611 s each on 16 vCPUs (AMD EPYC, Intel Xeon)."]}